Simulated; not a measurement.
{"material": "amorphous Si₇₃H₂₇ at 2.288 g/cm³", "family": "covalent amorphous films", "design": {"base": "Si", "second": "H", "second_percent": 27, "third": null, "third_percent": 0, "fourth": null, "fourth_percent": 0, "packing": 104}, "nominal_atomic_percent": {"H": 27.0, "Si": 73.0}, "method": "One cell of this glass, which learned potentials quenched from the melt and DFT then relaxed. One cell's values scatter about the glass's. Springs hindered gas molecules from forming while it was hot, and where there is Si they also hinder any O from bonding to C or H. The density is an input. So fast a quench leaves far more dangling bonds than a real film has, and the composition may really crystallise or unmix. VASP then calculated the cells in r²SCAN+rVV10 at one k-point, without spin. A cell counts as relaxed if no force is over 0.15 eV/Å. A learned potential proposes how the ions follow a strain or a field, and directions in which it slides are pinned. That can leave one cell's modulus a fifth too high. The moduli are Voigt's averages, an upper bound. Neighbours are counted within 0.4 Å of the sum of their covalent radii but not across four-membered rings, and their means are over the atoms other than hydrogen. The mean bond length averages each kind of bond's median, and leaves out bonds to hydrogen. The formation energy is from the elements' crystals and molecules, whose runs had their own cutoff and k-meshes, with no correction. The electrons' responses are plain r²SCAN's. The spectrum is of independent electrons on a finer mesh, with the empty bands raised by HSE06's shift. The index is at 633 nm, from ε∞ in a finite field, with that spectrum's dispersion. A defect's absorption can pull a cell's index below √ε∞.", "check_against_measurements": {"summary": "Against measurements on deposited films, at their measured densities, this method's mean error, and its root-mean-square error in a change, were: Young's modulus 15% high and 31% (9 cases, and 4 with no value); index 31% high and 76% (10 cases, and 7 with no value); dielectric constant κ 4% low and 23% (13 cases, and 1 with no value). Over amorphous materials of all sorts, they were 1% high and 2% for 50 bond lengths, and 1% high and 13% for 53 coordination numbers. The index did no better than predicting no change. No formation energy or thermal conductivity was compared.", "properties": {"Young's modulus": {"bar": "missed, with an error in a change of 31%, against a bar of 22% and 143% for predicting no change", "least_change_taken_as_resolved": "37%"}, "dielectric constant κ": {"bar": "missed, with an error in a change of 23%, against a bar of 15% and 40% for predicting no change", "least_change_taken_as_resolved": "27%"}, "mean bond length": {"bar": "missed, with an error in a change of 2.7% among films, against a bar of 2% and 22% for predicting no change", "least_change_taken_as_resolved": "4%"}, "mean coordination number": {"bar": "missed, with an error in a change of 13% (15% among films), against a bar of 10% and 69% for predicting no change", "least_change_taken_as_resolved": "17%"}}, "failed": {"refractive index": "an error in a change of 76%, against a bar of 3.5% and 18% for predicting no change"}}, "atoms_in_the_cell": {"H": 34, "Si": 91}, "density_g_per_cm3": 2.288, "youngs_modulus_gpa": 99.983, "mean_coordination": 4.0, "mean_bond_length_angstrom": 2.325, "formation_energy_ev_per_atom": 0.256, "pressure_gpa": 4.788, "bulk_modulus_gpa": 73.16, "shear_modulus_gpa": 39.294, "hse06_gap_between_levels_at_gamma_ev": 0.411, "failures": ["It gave no response to a field. Its gap in r²SCAN is under 0.25 eV, which is too narrow for a finite field."], "structure_from_the_learned_potential": {"cubic_cell_side_angstrom": 12.341, "positions_angstrom": {"H": [[5.551, 7.378, 4.864], [9.448, 4.472, 12.217], [7.495, 2.653, 0.605], [6.297, 3.347, 5.131], [4.902, 7.695, 2.016], [4.091, 5.435, 1.559], [1.212, 2.068, 2.273], [7.009, 1.684, 2.323], [3.194, 7.439, 4.989], [0.411, 5.482, 12.084], [6.689, 7.749, 3.134], [11.253, 3.369, 4.765], [4.274, 5.801, 4.039], [5.072, 3.608, 2.753], [7.514, 1.648, 4.665], [8.097, 3.552, 3.321], [8.623, 0.784, 1.143], [6.198, 5.629, 2.272], [9.812, 5.168, 3.349], [9.758, 6.919, 5.285], [5.61, 9.725, 3.285], [10.741, 5.413, 4.844], [9.115, 4.221, 5.324], [7.804, 7.073, 5.415], [3.379, 1.607, 1.492], [9.511, 3.513, 1.354], [7.502, 3.804, 10.886], [2.743, 3.674, 2.216], [5.192, 1.587, 3.267], [5.512, 1.351, 5.277], [1.997, 5.74, 3.669], [0.953, 4.319, 1.048], [1.601, 6.196, 1.797], [3.503, 2.345, 4.276]], "Si": [[8.493, 6.023, 9.839], [1.171, 10.495, 11.071], [8.893, 6.674, 1.109], [2.582, 2.682, 7.332], [8.098, 8.04, 2.781], [1.984, 7.407, 1.041], [2.081, 10.153, 7.682], [10.121, 1.063, 6.425], [12.003, 5.555, 5.576], [2.929, 4.344, 10.863], [9.418, 6.201, 7.762], [3.996, 5.21, 5.369], [1.158, 4.593, 4.114], [2.692, 12.055, 3.805], [12.037, 11.014, 4.498], [8.281, 10.32, 2.681], [3.179, 10.561, 5.575], [1.839, 11.5, 1.655], [6.444, 6.716, 5.849], [4.646, 3.156, 11.921], [12.311, 4.171, 2.138], [9.77, 2.453, 9.9], [3.616, 10.328, 0.639], [3.898, 10.347, 9.136], [8.768, 12.25, 12.287], [7.577, 9.7, 9.219], [10.801, 11.513, 9.488], [1.389, 2.413, 11.422], [3.451, 6.398, 7.321], [8.875, 9.856, 5.854], [11.006, 12.111, 11.708], [11.405, 7.911, 2.959], [5.558, 6.945, 11.638], [10.749, 11.154, 6.379], [2.922, 8.707, 4.265], [1.853, 0.349, 10.375], [0.628, 11.847, 8.558], [2.772, 3.3, 5.135], [3.181, 6.806, 11.479], [8.062, 2.909, 8.226], [12.222, 8.532, 0.864], [5.483, 1.019, 11.381], [11.381, 4.84, 7.636], [9.933, 4.556, 10.822], [0.668, 5.868, 8.929], [4.065, 0.227, 9.768], [7.994, 2.073, 3.339], [11.898, 5.818, 10.926], [5.446, 10.755, 6.065], [8.92, 7.681, 11.403], [5.542, 7.228, 7.887], [10.488, 11.211, 2.742], [5.762, 0.639, 6.548], [8.478, 11.833, 8.99], [6.999, 8.926, 11.364], [10.022, 1.117, 2.835], [6.34, 10.867, 3.926], [4.899, 0.169, 3.023], [7.279, 10.628, 0.596], [11.423, 2.037, 11.62], [1.628, 7.789, 7.812], [5.68, 9.515, 7.985], [3.096, 9.181, 10.97], [4.093, 3.958, 1.7], [0.057, 7.759, 6.153], [8.418, 4.518, 6.603], [0.652, 8.901, 4.275], [10.688, 5.808, 2.329], [7.82, 1.055, 10.584], [3.692, 8.554, 2.12], [5.336, 11.869, 0.819], [8.87, 8.451, 7.724], [12.087, 10.817, 0.966], [11.064, 9.12, 7.496], [0.844, 0.704, 4.878], [11.221, 1.895, 4.575], [6.837, 3.749, 12.203], [11.163, 7.984, 11.243], [6.189, 5.832, 9.627], [10.743, 2.683, 1.365], [11.858, 9.475, 9.669], [1.943, 1.416, 1.142], [2.596, 4.615, 8.603], [7.964, 0.866, 7.174], [5.887, 3.718, 8.521], [11.182, 2.461, 7.962], [4.542, 1.794, 8.135], [6.058, 4.367, 6.197], [9.614, 8.159, 4.468], [6.817, 5.748, 0.931], [0.779, 1.314, 7.178]]}}, "structure_relaxed_by_dft": {"cubic_cell_side_angstrom": 12.341, "positions_angstrom": {"H": [[5.614, 7.27, 4.896], [9.489, 4.494, 12.244], [7.434, 2.624, 0.636], [6.252, 3.246, 5.186], [4.914, 7.71, 2.037], [4.111, 5.462, 1.526], [1.209, 2.069, 2.296], [6.964, 1.372, 2.225], [3.24, 7.51, 4.982], [0.411, 5.52, 12.11], [6.679, 7.776, 3.076], [11.209, 3.386, 4.762], [4.273, 5.835, 3.952], [5.077, 3.61, 2.747], [7.446, 1.487, 4.594], [7.842, 3.402, 3.186], [8.666, 0.736, 1.144], [6.215, 5.635, 2.33], [9.733, 5.116, 3.389], [9.789, 7.019, 5.311], [5.548, 9.722, 3.225], [10.769, 5.477, 4.834], [9.035, 4.352, 5.134], [7.882, 6.978, 5.394], [3.401, 1.609, 1.476], [9.488, 3.522, 1.388], [7.521, 3.826, 10.928], [2.73, 3.702, 2.22], [5.156, 1.615, 3.292], [5.441, 1.305, 5.264], [1.96, 5.771, 3.71], [0.943, 4.366, 1.075], [1.618, 6.201, 1.875], [3.535, 2.348, 4.256]], "Si": [[8.495, 6.024, 9.836], [1.21, 10.502, 11.15], [8.934, 6.675, 1.123], [2.631, 2.686, 7.322], [8.099, 8.07, 2.756], [1.953, 7.41, 1.096], [2.088, 10.182, 7.717], [10.17, 1.01, 6.423], [12.017, 5.535, 5.607], [2.948, 4.359, 10.818], [9.382, 6.197, 7.739], [4.04, 5.256, 5.299], [1.165, 4.578, 4.141], [2.653, 12.058, 3.833], [12.017, 10.998, 4.509], [8.238, 10.35, 2.624], [3.161, 10.608, 5.621], [1.828, 11.501, 1.653], [6.536, 6.633, 5.884], [4.649, 3.191, 11.929], [12.298, 4.198, 2.165], [9.798, 2.485, 9.9], [3.627, 10.333, 0.643], [3.95, 10.319, 9.131], [8.748, 12.243, 12.256], [7.629, 9.68, 9.195], [10.818, 11.523, 9.459], [1.399, 2.405, 11.442], [3.472, 6.409, 7.276], [8.708, 9.924, 5.85], [10.987, 12.094, 11.697], [11.358, 7.926, 2.999], [5.606, 6.925, 11.675], [10.706, 11.065, 6.368], [2.92, 8.769, 4.273], [1.878, 0.337, 10.389], [0.648, 11.928, 8.554], [2.84, 3.321, 5.123], [3.219, 6.825, 11.563], [8.167, 2.949, 8.116], [12.183, 8.521, 0.91], [5.481, 1.054, 11.383], [11.37, 4.854, 7.661], [9.94, 4.582, 10.837], [0.683, 5.896, 8.936], [4.09, 0.202, 9.777], [7.884, 1.915, 3.25], [11.904, 5.834, 10.938], [5.46, 10.736, 6.05], [8.906, 7.684, 11.408], [5.564, 7.186, 7.895], [10.467, 11.218, 2.759], [5.779, 0.621, 6.535], [8.476, 11.851, 8.976], [6.976, 8.926, 11.332], [9.991, 1.118, 2.822], [6.304, 10.841, 3.889], [4.873, 0.189, 3.043], [7.234, 10.644, 0.547], [11.432, 2.007, 11.669], [1.678, 7.81, 7.823], [5.726, 9.48, 7.959], [3.121, 9.178, 10.978], [4.085, 3.984, 1.71], [0.097, 7.738, 6.169], [8.404, 4.559, 6.466], [0.645, 8.897, 4.286], [10.65, 5.803, 2.428], [7.835, 1.093, 10.579], [3.695, 8.566, 2.126], [5.315, 11.914, 0.829], [8.969, 8.484, 7.696], [12.081, 10.812, 0.98], [11.174, 9.11, 7.566], [0.792, 0.709, 4.869], [11.186, 1.911, 4.558], [6.842, 3.766, 12.24], [11.146, 8.005, 11.26], [6.202, 5.802, 9.651], [10.734, 2.707, 1.394], [11.911, 9.505, 9.732], [1.952, 1.429, 1.164], [2.615, 4.635, 8.56], [7.998, 0.86, 7.119], [5.963, 3.675, 8.522], [11.171, 2.486, 7.953], [4.579, 1.768, 8.15], [6.014, 4.299, 6.215], [9.56, 8.241, 4.477], [6.856, 5.75, 0.997], [0.789, 1.37, 7.158]]}}, "run_times": ["melt and quenches on learned NEPs in LAMMPS, and an anneal on PET-MAD-S 1.6, 6 runs (125 to 126 atoms): 4,987 to 6,738 s each on 4 vCPUs (AMD EPYC).", "r²SCAN+rVV10 relaxation in VASP, 6 runs (125 to 126 atoms): 428 to 1,297 s each on 16 vCPUs (AMD EPYC, Intel Xeon).", "r²SCAN response to a field in VASP, with no result, 2 runs: 32 to 53 s each on 16 vCPUs (AMD EPYC, Intel Xeon).", "r²SCAN+rVV10 elastic constants in VASP, 6 runs (125 to 126 atoms): 590 to 1,121 s each on 16 vCPUs (AMD EPYC, Intel Xeon).", "HSE06 levels in VASP, 4 runs (125 to 126 atoms): 70 to 410 s each on 16 vCPUs (AMD EPYC).", "r²SCAN optical spectrum in VASP, 4 runs (125 to 126 atoms): 187 to 355 s each on 16 vCPUs (AMD EPYC).", "r²SCAN response to a field in VASP, 2 runs (126 atoms): 717 to 986 s each on 16 vCPUs (AMD EPYC, Intel Xeon).", "r²SCAN+rVV10 force constants in VASP, 2 runs (126 atoms): 601 to 706 s each on 16 vCPUs (AMD EPYC)."]}